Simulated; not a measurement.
{"formula": "La2Ni3AuGa4", "space_group": "P-4m2", "property": "Mössbauer parameters", "of": {"nucleus": "197Au"}, "method": {"name": "r²SCAN", "program": "dft", "known_error": "Those of linear gold(I) were 11 to 38% too small, and those of square-planar gold(III) up to 1.9 mm/s off, most of all where the measured one is near zero."}, "notes": ["Spin–orbit coupling is left out, which can move the gradients at and beside Au. In our tests it moved some heavy elements' by next to nothing, and Bi's in Bi₂Se₃ by over half.", "The line was fitted to shifts from −1.47 to +2.45 mm/s, so one outside that range may be further off."], "structure": {"cell": {"a": 4.259, "c": 10.036}, "sites": [["La", "2g", 0, 0.5, 0.2572], ["Ni", "1a", 0, 0, 0], ["Ni", "2g", 0, 0.5, 0.6228], ["Au", "1b", 0.5, 0.5, 0], ["Ga", "1c", 0.5, 0.5, 0.5], ["Ga", "1d", 0, 0, 0.5], ["Ga", "2g", 0, 0.5, 0.8617]], "relaxed_in": "r²SCAN", "starting_structure": "a calculated one from the Alexandria database"}, "values": {"sites": {"Au": {"isomer_shift_mm_per_s": null, "quadrupole_splitting_mm_per_s": 0.53, "Vzz_1e21_V_per_m2": 5.03, "asymmetry": 0, "Vzz_axis": "along c"}}}, "ground_state": {"method": "r²SCAN", "program": "dft", "energy_above_hull_meV_per_atom": 59, "magnetic_order": "none"}, "notes_on_the_results": {"notes": ["The parameters are for atoms at rest. Velocities are for the γ ray of 77.3 keV. The splitting has the sign of eQVzz, for the ground level's tabulated quadrupole moment Q of +547 mb (Stone, IAEA, INDC(NDS)-0833, 2021).", "At Au the isomer shift comes out as +4.19 mm/s.", "By Löwdin's projections in the DFT code, Au's d orbitals hold 9.54 electrons, and dxy + dx²−y² − (dxz + dyz)/2 − dz² is +0.01, with z along the axis of Vzz. These counts move charge from anions to cations, so they compare only between sites with like neighbours, and to about 0.03 electron. A positive imbalance makes Vzz more positive, but uneven p orbitals, which aren't counted, often outweigh it.", "The isomer shift is against a source in Pt, from the density at the nucleus by a straight line that is fitted to the measured shifts of 12 sites. It misses those by nearly a fifth of their range, so the shift isn't given as a value."]}, "run_times": {"this_property": ["r²SCAN single point with electric field gradients (10 atoms, 2,250 k-points): 4.3 min on 4 vCPUs (Intel Xeon).", "r²SCAN single point with electric field gradients on a coarser k-mesh as a check (10 atoms, 1,024 k-points): 34 s on 4 vCPUs (Intel Xeon).", "r²SCAN single point (10 atoms, 486 k-points): 50 s on 4 vCPUs (AMD EPYC).", "Together these used 23 vCPU-minutes."]}}